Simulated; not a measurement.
{"formula": "Cs2Al2O(AsO4)2", "space_group": "P-1", "property": "lattice thermal conductivity", "of": {"temperature_K": 300}, "method": {"name": "the phonons' Boltzmann equation with three-phonon, four-phonon and isotope scattering, and wave-like tunnelling between branches, on forces from r²SCAN", "program": "The DFT code, and phono3py 4.13, with our own scripts for the force constants, the four-phonon rates and the isotopes' scattering", "known_error": "In our test of r²SCAN near 300 K on 44 crystals that are bonded in three dimensions, it lay typically 13% above single crystals' measured values and 50% above polycrystals', and one in ten was off by a factor of 2. Our first tests had four-phonon rates from the quartic constants alone. With this record's method, on r²SCAN's or r²SCAN+rVV10's forces from the DFT code, 68 crystals' conductivities near 300 K lay a median of 12% above their measured values, and missed them by a factor of 1.3 on average. Most of those have no molecular ion."}, "notes": ["The crystal is taken as perfectly ordered, and any mixing of its elements on one kind of site, as in a solid solution, would usually lower the conductivity, and greatly if their masses differ widely.", "The conductivity is a mean over directions, for the perfect lattice as it is at 0 K, whether or not that survives to this temperature.", "The force constants were fitted to the forces in 142 randomly displaced supercells, with Born charges found by perturbation theory with r²SCAN.", "The strongest bonds set the cubic forces' share, which says little of a loosely held atom.", "The carriers' medians are weighted by the heat that each mode carries, and that of the free path needn't be the product of the other two. These medians follow whichever modes still carry the heat, so more scattering can raise them.", "The carriers' speed along a direction is only its part that way, and the figures that name no direction are of the mean.", "Branches are counted from the lowest at each wavevector.", "The phonons' mesh has 539 wavevectors, and a listed mode's share of the heat is that of all its equivalent wavevectors together. The modes nearest Γ also stand for the longer waves that the mesh misses, so their shares, and those of the lowest frequencies, depend on the mesh.", "Tunnelling between branches is in the conductivity, and is left out of the shares of the heat and of the medians.", "Wavevectors q are in the reciprocal axes of the conventional cell.", "The remaining notes are on the crystal's structure and ground state.", "The gap in r²SCAN is typically 20 to 30% too narrow, by our tests."], "structure": {"cell": {"a": 5.028, "b": 7.25, "c": 8.212, "alpha": 95.26, "beta": 107.07, "gamma": 108.25}, "sites": [["Cs", "2i", 0.2141, 0.801, 0.6538], ["Al", "2i", 0.1659, 0.2329, 0.9751], ["As", "2i", 0.375, 0.6481, 0.2253], ["O", "1a", 0, 0, 0], ["O", "2i", 0.0431, 0.6805, 0.1926], ["O", "2i", 0.2887, 0.3984, 0.1777], ["O", "2i", 0.4017, 0.2492, 0.5745], ["O", "2i", 0.5075, 0.7516, 0.0736]], "relaxed_in": "r²SCAN", "starting_structure": "a calculated one from the Materials Cloud three-dimensional crystals database, as copied in the data set Massive Atomic Diversity"}, "values": {"conductivity_W_per_m_K": 1.4, "conductivity_by_axis_W_per_m_K": {"a": 1.6, "b": 1.7, "c": 0.84}, "principal_conductivities_W_per_m_K": [0.75, 1.5, 1.9], "isotopically_pure_conductivity_W_per_m_K": 1.4, "conductivity_in_100_nm_grains_W_per_m_K": 1.2, "conductivity_by_axis_within_one_100_nm_grain_W_per_m_K": {"a": 1.4, "b": 1.5, "c": 0.74}, "frequency_below_which_heat_is_carried_in_100_nm_grains_cm-1": {"50%": 57, "90%": 393}, "percent_of_heat_by_the_lowest_three_branches_in_100_nm_grains": 45, "lattice_thermal_diffusivity_mm2_per_s": 0.82, "isochoric_heat_capacity_MJ_per_m3_K": 1.69, "heat_carriers": {"median_free_path_nm": 3.6, "median_speed_km_per_s": 1.8, "median_lifetime_ps": 3.2, "percent_of_heat_capacity_that_carries_half_the_heat": 3.7}, "heat_carriers_along_the_best_direction": {"median_speed_km_per_s": 1.5, "median_lifetime_ps": 2.9, "percent_of_heat_capacity_that_carries_half_the_heat": 2.6}, "heat_carriers_along_the_worst_direction": {"median_speed_km_per_s": 1.3, "median_lifetime_ps": 5.9, "percent_of_heat_capacity_that_carries_half_the_heat": 0.5}, "frequency_below_which_heat_is_carried_cm-1": {"50%": 46, "90%": 381}, "percent_of_heat_by_frequency_cm-1": {"0 to 50": 52, "50 to 100": 12, "100 to 150": 7, "150 to 200": 6, "200 to 250": 4, "250 to 300": 3, "300 to 350": 3, "350 to 400": 5, "400 to 450": 2, "450 to 500": 2, "over 500": 4}, "percent_of_heat_by_branch": {"1": 18, "2": 19, "3": 14, "4": 2, "5": 2, "6": 3, "7 to 45": 42}, "modes_that_carry_the_most_heat": [{"branch": 3, "at": "q = (1/11, 0, 0)", "equivalent_wavevectors": 2, "frequency_cm-1": 26, "speed_km_per_s": 3.7, "lifetime_ps": 24, "percent_of_heat": 2.9}, {"branch": 2, "at": "q = (1/11, −1/7, 0)", "equivalent_wavevectors": 2, "frequency_cm-1": 20, "speed_km_per_s": 3.4, "lifetime_ps": 17, "percent_of_heat": 1.8}, {"branch": 1, "at": "q = (0, 0, 1/7)", "equivalent_wavevectors": 2, "frequency_cm-1": 11, "speed_km_per_s": 2.0, "lifetime_ps": 41, "percent_of_heat": 1.4}, {"branch": 3, "at": "q = (1/11, −1/7, 0)", "equivalent_wavevectors": 2, "frequency_cm-1": 28, "speed_km_per_s": 3.7, "lifetime_ps": 11, "percent_of_heat": 1.4}, {"branch": 3, "at": "q = (0, 0, 1/7)", "equivalent_wavevectors": 2, "frequency_cm-1": 19, "speed_km_per_s": 3.1, "lifetime_ps": 18, "percent_of_heat": 1.4}, {"branch": 1, "at": "q = (0, 1/7, 0)", "equivalent_wavevectors": 2, "frequency_cm-1": 12, "speed_km_per_s": 1.6, "lifetime_ps": 47, "percent_of_heat": 1.2}, {"branch": 2, "at": "q = (1/11, 0, −1/7)", "equivalent_wavevectors": 2, "frequency_cm-1": 18, "speed_km_per_s": 2.5, "lifetime_ps": 20, "percent_of_heat": 1.2}, {"branch": 3, "at": "q = (1/11, 0, −1/7)", "equivalent_wavevectors": 2, "frequency_cm-1": 31, "speed_km_per_s": 3.9, "lifetime_ps": 7.6, "percent_of_heat": 1.1}], "heat_capacity_weighted_anharmonic_linewidth_percent_of_frequency": 3.3, "cubic_forces_at_classical_thermal_displacements_percent_of_harmonic": 16, "four_phonon_percent_of_heat_carrying_phonons_scattering": 11, "tunnelling_percent_of_conductivity": 17}, "ground_state": {"method": "r²SCAN", "program": "dft", "energy_above_hull_meV_per_atom": 0, "magnetic_order": "none"}, "notes_on_the_results": {"notes": ["The isotopes' scattering is by Tamura's formula, with each atom's density of modes from our own sum over 22,222 wavevectors, in place of phono3py's widths.", "The four-phonon rates are our own sum of the golden rule. Beside the quartic constants, their amplitude has the cubic ones in second order, which cancel much of the quartic term where stiff bonds swing.", "Resonances, which the three-phonon rates already count, are subtracted from the four-phonon ones, and a rate that then falls below zero is set to zero.", "The direction of the lowest principal value lies 5° from the normal to a and b.", "The conductivity would be 11% higher without four-phonon scattering, and unchanged in the relaxation-time approximation.", "Our own correction for the longest sound waves, which phono3py's mesh samples poorly, gives 9% of the conductivity.", "The grains' walls are taken to scatter every phonon. The conductivity in grains includes 0.24 W/(m K) of tunnelling, which was calculated again with the walls' scattering added to the modes' widths. The values by axis within one grain include tunnelling.", "Tunnelling isn't calculated again for the mean values without four-phonon scattering and with one isotope of each element, but is held at 0.24 W/(m K).", "By the fitted force constants, the lowest optical mode at Γ is 44 cm⁻¹, moving the atoms mostly along a, with 83% of its kinetic energy on Cs and 12% on O; and the lowest mode of the waves that double the cell, at q = (1/2, 1/2, 1/2), is 24 cm⁻¹, with 59% of its kinetic energy on Cs, 23% on O and 13% on As. Under 40 cm⁻¹ the fit can be off by tens of cm⁻¹, and can hide a weak instability. A mode can be low because its atoms are heavy, so these shares needn't show which atom is held most loosely.", "A separate calculation of its harmonic spectrum, by frozen waves, found no imaginary mode at its own wavevectors."]}, "run_times": {"this_property": ["Drawing of randomly displaced supercells: 2 s on 4 vCPUs (AMD EPYC).", "r²SCAN single point, 102 runs: from 6 s (75 atoms, 4 k-points) to 17 s (75 atoms, 6 k-points) on 16 vCPUs (AMD EPYC), summing to 16 min.", "r²SCAN single point, 44 runs: from 12 s (45 atoms, 4 k-points) to 29 s (60 atoms, 4 k-points) on 4 vCPUs (AMD EPYC), summing to 16 min.", "r²SCAN DFPT permittivity and Born charges with their ground state (15 atoms, 45 k-points, further k-points of its own for the field's response): 12 s on 16 vCPUs (AMD EPYC).", "phono3py and our own script, phonon Boltzmann transport with three-phonon scattering and randomly sampled four-phonon processes, after a fit of force constants to given forces (15 atoms, 539 three-phonon q-points): 15 min on 16 vCPUs (AMD EPYC).", "Together these used 9.5 vCPU-hours."]}}